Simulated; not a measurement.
{"formula": "Sc2Mg2PtCuZn2", "space_group": "P-4m2", "property": "Bader charges", "method": {"name": "r²SCAN, with Bader's analysis of the density", "program": "our DFT code", "known_error": "In our tests on over 100 crystals, our DFT code's and VASP's mean charges of an element differed by 0.01 e in the median, and by about 0.3 e at most, in perchlorates, where our DFT code's match a calculation with all the electrons."}, "notes": ["Sites are numbered by element in the order of the structure's list, and are given only where an element's atoms differ by 0.05 e or more.", "A Bader charge is not an oxidation state: in a salt it's usually smaller, and in an alloy it also counts how the atoms share the space.", "Our own script averages the atoms' charges, and gives any maximum of the density on a bond between two like atoms of a non-metal or metalloid to those atoms.", "Electrons between the atoms, as in an electride, count as an atom's unless the density has a maximum there.", "The values leave out spin–orbit coupling."], "structure": {"cell": {"a": 4.564, "c": 6.473}, "sites": [["Sc", "2g", 0, 0.5, 0.2488], ["Mg", "2g", 0, 0.5, 0.7478], ["Pt", "1a", 0, 0, 0], ["Cu", "1c", 0.5, 0.5, 0.5], ["Zn", "1b", 0.5, 0.5, 0], ["Zn", "1d", 0, 0, 0.5]], "relaxed_in": "r²SCAN", "starting_structure": "a calculated one from the Open Quantum Materials Database"}, "values": {"mean_charges_e": {"Sc": 1.51, "Mg": 1.56, "Pt": -2.39, "Cu": -1.56, "Zn": -1.1}, "charges_of_unlike_sites_e": {"Zn1": -0.98, "Zn2": -1.22}, "mean_basin_volumes_Å3": {"Sc": 11.3, "Mg": 5.8, "Pt": 31.1, "Cu": 24.4, "Zn": 22.5}}, "ground_state": {"method": "r²SCAN", "program": "our DFT code", "energy_above_hull_meV_per_atom": 35, "magnetic_order": "none"}, "run_times": {"this_property": ["Our DFT code, r²SCAN single point with Bader charges (8 atoms, 640 k-points): 37 s on 4 vCPUs (AMD EPYC)."]}}